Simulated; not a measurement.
{"material": "amorphous SiO₂/largely crystalline HfO₂ with an oxide layer of 75% V and 25% Y", "family": "dipole layers between amorphous silica and largely crystalline hafnia", "design": {"dopant": "V", "codopant": "Y", "share": 25}, "added_cations_1e14_per_cm2": {"V": 5.44, "Y": 1.81}, "method": "Learned potentials made this structure. NEP89 quenched the two films, and PET-MAD relaxed them, and then, with every mass set to 25 u, melted the middle of the stack at 5000 K, held it at 3200 K for 4.5 ps, cooled it to 1400 K in 9 ps and then to 100 K, and relaxed it. r²SCAN at 500 eV (PAW, Γ point, dipole correction) then relaxed it for up to 12 steps, towards 0.12 eV/Å. Atoms tagged 0 stayed where the potentials put them, and those tagged 2 moved as one body. The undoped stacks' and crystalline oxides' values were calculated beforehand in the DFT code, with the same PAW files. A threshold shift is the vacuum step of a blank, which is the same stack with a layer of HfO₂, less this stack's.", "check_against_measurements": "This method missed its check: for six elements, differences between mean shifts were 0.32 V off, where 0.25 was allowed and predicting no change gives 0.44. That supports a large change's direction, and not its size. The other quantities are unchecked. No measured shift was compared for V. Measured with Y alone, in other stacks: −0.14 V for 0.1 nm of its oxide, and −0.22 V for 0.7 nm (Zheng et al., IEEE Transactions on Electron Devices, 2022).", "limits": "There is no silicon channel, gate metal or fixed charge, and the layer was put at the interface by hand. The potentials have no explicit long-range electrostatics. PET-MAD's energies favour large dipoles more than r²SCAN's do, so it probably exaggerates differences between layers. The slab's free faces can set its gap. The melt's height is fixed by an assumed volume for each oxide, which the added thickness mostly repeats.", "note": "This is one small glass. Its step scatters from glass to glass by 0.6 to 1.2 V, depending on the layer, so only the mean of many is a prediction. A state's shares are as the DFT code divides it among the atoms, and another division would give other shares.", "zero_of_the_shifts": "The blank only adds HfO₂ to HfO₂, which should shift nothing, yet its vacuum step lies 0.26 ± 0.05 V from that of the stack with no layer, for an unknown cause. So the zero of these shifts is unsure by about that much, and those from the blank were mostly more negative than the measured ones.", "threshold_shift_of_all_cells_V": {"mean": -0.318, "standard_error": 0.074, "cells": 126, "mean_from_the_stack_with_no_layer": -0.05}, "r2SCAN": {"vacuum_step_hafnia_less_silica_eV": -0.754, "slab_gap_eV": 2.42, "highest_filled_state_shares": {"O": 0.95, "Si": 0.0, "Hf": 0.05, "V": 0.0, "Y": 0.0}, "lowest_empty_state_shares": {"O": 0.26, "Si": 0.01, "Hf": 0.0, "V": 0.72, "Y": 0.0}, "threshold_shift_V": -0.641, "largest_force_left_eV_per_angstrom": 0.08, "dopants": {"V": {"effective_coordination_number": 3.73, "oxygen_bond_angstrom": 1.71, "share_of_its_oxygens_on_Si": 0.19, "share_of_its_oxygens_on_Hf": 0.29}, "Y": {"effective_coordination_number": 5.5, "oxygen_bond_angstrom": 2.268, "share_of_its_oxygens_on_Si": 0.0, "share_of_its_oxygens_on_Hf": 0.55}}, "Si_O_Si_bridges": 46, "oxygens_on_one_Si": 4, "O_O_bonds": 0}, "structure_from_the_learned_potentials": {"cell_angstrom": [10.5, 10.5, 30.0], "elements": "O O Si O Si O O O O O Si Si O O O O O O O Si O O Si O O O O O Si O O O O Si O Si O Si O O Si O O O Si O O O Si O Si Si Si Si Si O O O O O O O O O Si Si Si Si O Si O Si O O O Hf O O O O O O O Hf Hf O O O O O Hf Hf O O O O O O Hf Hf O O Hf O Hf O O Hf Hf O Hf Hf O O Hf O Hf O O Hf O O O O O O Hf O Hf O O Hf O O O Hf O Hf Hf O O Hf Hf O V O O V V O V O O V O O V O O Y O O O Y O O O O O O", "tags": "11101100100001111100010011001010101110101001101101000000001100000111111121221212111222211121221111211111122112211222122221212222112211121122211211111111111111111111111111", "positions_angstrom": [[2.212, 3.484, 11.826], [10.232, 4.693, 9.577], [2.133, 0.571, 9.526], [2.556, 7.418, 8.754], [1.28, 2.172, 11.829], [7.995, 1.417, 13.194], [2.048, 0.667, 7.927], [3.734, 3.728, 5.993], [1.671, 9.555, 9.884], [0.396, 8.59, 7.709], [4.088, 7.032, 8.404], [5.14, 9.681, 6.875], [4.251, 5.845, 7.316], [4.556, 2.089, 12.277], [5.012, 10.269, 11.775], [8.106, 3.896, 12.451], [0.815, 5.684, 11.731], [0.129, 7.38, 9.929], [7.866, 5.01, 7.604], [4.957, 4.532, 6.678], [5.914, 10.472, 8.076], [8.233, 0.011, 9.284], [1.022, 4.642, 8.567], [4.654, 8.32, 7.614], [6.275, 1.554, 10.288], [6.557, 8.869, 10.287], [7.579, 8.41, 7.905], [7.849, 2.363, 8.344], [8.819, 2.459, 12.301], [9.134, 9.117, 5.833], [2.09, 1.002, 12.644], [1.551, 3.405, 7.655], [7.185, 4.237, 9.967], [1.189, 8.236, 9.058], [7.287, 9.412, 12.859], [10.172, 5.991, 10.613], [5.155, 7.796, 12.162], [7.139, 3.821, 8.424], [3.484, 5.784, 11.797], [9.204, 5.132, 5.461], [2.206, 4.983, 11.255], [6.347, 9.361, 5.799], [3.873, 10.435, 6.202], [2.252, 4.926, 9.611], [6.08, 9.063, 11.826], [7.524, 7.031, 5.718], [6.117, 5.498, 11.872], [1.143, 1.594, 10.313], [2.306, 0.413, 6.343], [3.658, 0.993, 9.937], [7.704, 5.474, 6.056], [7.001, 9.549, 8.899], [0.225, 5.644, 5.849], [2.143, 3.384, 6.113], [7.676, 8.526, 6.28], [5.615, 3.677, 7.895], [6.231, 4.824, 5.649], [2.024, 1.841, 5.61], [4.893, 6.638, 9.749], [8.818, 2.012, 10.765], [0.423, 7.21, 5.393], [0.58, 5.734, 7.443], [1.295, 9.807, 5.678], [1.266, 4.502, 5.284], [0.193, 8.676, 6.118], [4.899, 6.42, 11.367], [7.525, 4.939, 11.367], [7.792, 1.495, 9.685], [8.663, 6.094, 11.167], [7.746, 0.023, 13.99], [5.56, 7.969, 14.876], [4.886, 1.165, 10.972], [9.215, 6.836, 22.881], [9.164, 2.658, 18.785], [7.466, 9.589, 24.654], [5.718, 8.3, 24.275], [4.012, 0.189, 21.039], [2.22, 4.317, 22.691], [5.782, 7.776, 19.117], [3.969, 1.906, 24.713], [7.469, 5.452, 20.976], [3.468, 2.112, 14.714], [7.649, 4.445, 16.726], [9.222, 3.058, 24.279], [0.467, 0.473, 23.18], [5.723, 4.308, 22.694], [0.471, 1.907, 24.708], [3.967, 6.828, 17.314], [0.477, 0.149, 21.044], [2.002, 2.678, 18.87], [9.216, 8.301, 24.273], [9.252, 9.207, 20.584], [3.963, 9.591, 24.649], [7.467, 7.149, 24.701], [0.492, 8.143, 20.766], [3.862, 2.92, 20.7], [4.004, 8.165, 20.885], [9.127, 5.178, 18.844], [7.467, 5.718, 23.175], [7.43, 1.374, 19.376], [7.37, 0.172, 21.042], [3.836, 9.987, 14.125], [5.716, 9.283, 20.587], [2.298, 5.38, 19.157], [2.261, 9.292, 20.609], [3.964, 7.151, 24.701], [3.967, 4.346, 24.646], [2.127, 3.995, 20.54], [0.452, 1.296, 19.328], [0.463, 9.592, 24.645], [3.966, 5.72, 23.175], [7.486, 6.718, 19.382], [4.567, 9.649, 16.688], [7.471, 1.904, 24.716], [3.968, 0.473, 23.187], [0.469, 4.347, 24.642], [3.989, 6.734, 19.403], [5.721, 9.559, 22.696], [2.218, 6.839, 22.877], [5.722, 3.055, 24.281], [2.22, 1.587, 22.892], [7.535, 2.896, 20.789], [5.717, 6.833, 22.884], [0.459, 0.951, 17.239], [2.215, 9.563, 22.691], [9.22, 4.312, 22.691], [2.22, 3.058, 24.277], [5.72, 1.584, 22.899], [3.895, 1.446, 19.261], [5.738, 2.657, 19.152], [9.218, 1.587, 22.895], [7.469, 0.47, 23.188], [0.387, 5.438, 20.926], [0.723, 1.823, 14.907], [2.231, 0.184, 19.148], [2.216, 8.303, 24.27], [5.724, 5.222, 18.907], [5.688, 4.058, 20.613], [0.466, 5.722, 23.169], [7.472, 4.345, 24.649], [9.211, 9.562, 22.694], [9.218, 4.03, 20.565], [0.605, 6.729, 19.221], [0.468, 7.151, 24.696], [10.036, 1.082, 15.764], [1.17, 6.603, 17.121], [8.957, 2.305, 16.128], [6.239, 10.456, 16.79], [2.667, 6.309, 16.386], [9.16, 0.169, 19.195], [3.624, 1.098, 13.47], [9.235, 7.719, 19.029], [3.098, 4.643, 16.124], [4.207, 8.668, 15.277], [10.404, 2.535, 12.568], [4.02, 2.077, 17.321], [9.101, 3.834, 17.339], [9.132, 10.278, 14.826], [2.868, 7.451, 15.055], [2.071, 2.73, 16.532], [2.282, 7.896, 19.118], [5.65, 0.116, 19.015], [7.508, 8.137, 20.848], [5.578, 3.579, 17.202], [0.082, 4.172, 16.717], [6.504, 0.235, 15.021], [0.366, 2.851, 20.752], [7.323, 9.378, 17.194], [4.082, 5.44, 21.041], [6.863, 1.534, 17.304]]}, "structure_after_r2SCAN": {"cell_angstrom": [10.5, 10.5, 30.0], "elements": "O O Si O Si O O O O O Si Si O O O O O O O Si O O Si O O O O O Si O O O O Si O Si O Si O O Si O O O Si O O O Si O Si Si Si Si Si O O O O O O O O O Si Si Si Si O Si O Si O O O Hf O O O O O O O Hf Hf O O O O O Hf Hf O O O O O O Hf Hf O O Hf O Hf O O Hf Hf O Hf Hf O O Hf O Hf O O Hf O O O O O O Hf O Hf O O Hf O O O Hf O Hf Hf O O Hf Hf O V O O V V O V O O V O O V O O Y O O O Y O O O O O O", "tags": "11101100100001111100010011001010101110101001101101000000001100000111111121221212111222211121221111211111122112211222122221212222112211121122211211111111111111111111111111", "positions_angstrom": [[2.197, 3.456, 11.826], [10.228, 4.682, 9.573], [2.09, 0.592, 9.536], [2.556, 7.418, 8.754], [1.219, 2.174, 11.838], [8.001, 1.388, 13.298], [2.048, 0.667, 7.927], [3.734, 3.728, 5.993], [1.649, 9.564, 9.881], [0.396, 8.59, 7.709], [4.088, 7.032, 8.404], [5.14, 9.681, 6.875], [4.251, 5.845, 7.316], [4.518, 1.947, 12.424], [4.965, 10.161, 11.646], [8.052, 3.872, 12.493], [0.798, 5.661, 11.738], [0.138, 7.361, 9.928], [7.866, 5.01, 7.604], [4.957, 4.532, 6.678], [5.914, 10.472, 8.076], [8.192, 0.036, 9.319], [1.022, 4.642, 8.567], [4.654, 8.32, 7.614], [6.202, 1.582, 10.323], [6.593, 8.793, 10.26], [7.579, 8.41, 7.905], [7.849, 2.363, 8.344], [8.775, 2.438, 12.366], [9.134, 9.117, 5.833], [1.968, 1.008, 12.699], [1.551, 3.405, 7.655], [7.205, 4.223, 9.968], [1.189, 8.236, 9.058], [7.25, 9.404, 12.829], [10.163, 5.977, 10.614], [5.186, 7.74, 12.179], [7.139, 3.821, 8.424], [3.466, 5.765, 11.811], [9.204, 5.132, 5.461], [2.189, 4.962, 11.268], [6.347, 9.361, 5.799], [3.873, 10.435, 6.202], [2.241, 4.92, 9.623], [6.071, 9.015, 11.78], [7.524, 7.031, 5.718], [6.087, 5.437, 11.858], [1.069, 1.598, 10.316], [2.306, 0.413, 6.343], [3.582, 1.06, 10.002], [7.704, 5.474, 6.056], [7.001, 9.549, 8.899], [0.225, 5.644, 5.849], [2.143, 3.384, 6.113], [7.676, 8.526, 6.28], [5.615, 3.677, 7.895], [6.231, 4.824, 5.649], [2.024, 1.841, 5.61], [4.871, 6.626, 9.757], [8.741, 1.994, 10.828], [0.423, 7.21, 5.393], [0.58, 5.734, 7.443], [1.295, 9.807, 5.678], [1.266, 4.502, 5.284], [0.193, 8.676, 6.118], [4.886, 6.386, 11.372], [7.517, 4.912, 11.382], [7.727, 1.517, 9.715], [8.658, 6.064, 11.185], [7.686, -0.041, 14.009], [5.13, 7.756, 14.984], [4.827, 1.132, 11.032], [8.88, 6.425, 23.197], [8.814, 2.3, 19.064], [7.131, 9.177, 24.971], [5.384, 7.888, 24.591], [3.652, -0.184, 21.346], [1.885, 3.905, 23.007], [5.434, 7.423, 19.399], [3.635, 1.495, 25.03], [7.136, 5.054, 21.306], [3.284, 2.027, 14.896], [7.383, 4.162, 17.039], [8.887, 2.646, 24.595], [0.132, 0.061, 23.496], [5.389, 3.896, 23.01], [0.136, 1.495, 25.024], [3.557, 6.202, 17.616], [0.148, -0.229, 21.325], [1.637, 2.338, 19.16], [8.882, 7.889, 24.589], [8.909, 8.845, 20.89], [3.628, 9.179, 24.965], [7.132, 6.737, 25.018], [0.16, 7.775, 21.081], [3.534, 2.538, 20.964], [3.67, 7.779, 21.196], [8.814, 4.812, 19.19], [7.132, 5.306, 23.491], [7.089, 0.969, 19.679], [7.072, -0.225, 21.345], [3.67, 9.931, 14.096], [5.359, 8.915, 20.897], [1.927, 5.011, 19.479], [1.94, 8.939, 20.912], [3.63, 6.739, 25.017], [3.633, 3.934, 24.963], [1.775, 3.609, 20.846], [0.141, 0.923, 19.591], [0.128, 9.18, 24.962], [3.631, 5.308, 23.491], [7.134, 6.359, 19.727], [4.356, 9.607, 16.737], [7.137, 1.493, 25.032], [3.633, 0.061, 23.503], [0.134, 3.936, 24.958], [3.645, 6.346, 19.708], [5.386, 9.147, 23.012], [1.883, 6.427, 23.193], [5.387, 2.643, 24.598], [1.886, 1.175, 23.209], [7.211, 2.48, 21.109], [5.382, 6.421, 23.201], [0.187, 0.655, 17.463], [1.88, 9.151, 23.007], [8.885, 3.9, 23.008], [1.886, 2.647, 24.593], [5.386, 1.172, 23.216], [3.584, 1.109, 19.51], [5.45, 2.299, 19.447], [8.883, 1.175, 23.211], [7.134, 0.058, 23.504], [0.049, 5.042, 21.26], [0.476, 1.696, 15.146], [1.923, -0.169, 19.422], [1.882, 7.891, 24.586], [5.446, 4.859, 19.244], [5.371, 3.67, 20.935], [0.132, 5.31, 23.485], [7.137, 3.933, 24.966], [8.877, 9.15, 23.01], [8.883, 3.629, 20.904], [0.259, 6.377, 19.567], [0.133, 6.74, 25.013], [9.815, 0.859, 15.975], [0.747, 6.384, 17.465], [8.69, 2.006, 16.412], [6.078, 10.242, 16.725], [2.19, 6.17, 16.62], [8.833, -0.205, 19.47], [3.459, 1.08, 13.601], [8.878, 7.358, 19.357], [2.262, 4.612, 15.969], [3.874, 8.637, 15.352], [10.363, 2.558, 12.602], [3.664, 1.999, 17.623], [8.807, 3.539, 17.696], [8.994, 10.107, 14.905], [2.464, 7.594, 15.516], [1.732, 2.608, 16.787], [1.967, 7.535, 19.431], [5.318, -0.21, 19.384], [7.153, 7.756, 21.173], [5.374, 3.301, 17.542], [-0.222, 3.897, 17.082], [6.402, 0.134, 15.003], [0.02, 2.447, 21.053], [7.089, 9.132, 17.215], [3.752, 5.046, 21.336], [6.513, 1.22, 17.526]]}, "run_times": ["melt and quench of 2 cells with the learned potential PET-MAD, 64 runs (170 atoms): 2,615 to 6,395 s each on 4 vCPUs (AMD EPYC, Intel Xeon).", "r²SCAN relaxation, 128 runs (170 atoms): 99 to 728 s each on 16 vCPUs (AMD EPYC, Intel Xeon).", "HSE06 single point, 4 runs (170 atoms): 606 to 1,028 s each on 16 vCPUs (AMD EPYC, Intel Xeon)."]}